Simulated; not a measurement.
{"step": "Zr(CH3C(CH2)CH3)Cl3* → ZrCl3* + CH3C(CH2)CH3*", "face": "D0₂₃-ZrAl₃(110)", "about": "Part of a network of reactions for the thermal atomic layer deposition of ZrAl3 on itself. The slab was cut from the crystal at rev-vdW-DF2's lattice (a = 4.007, c = 17.296 Å), and is 8.6 Å thick, with its lowest 57% of atoms held and Al outermost. In rev-vdW-DF2 it had the lowest surface energy of 26 endings of 5 low-index faces that aren't polar, each in its smallest cell, at chemical potentials midway between those of the film's equilibria with its two neighbouring solids. In rev-vdW-DF2's tests of this slab with Cl, CO and an adatom, a finer k-mesh than the energies' moved an energy of adsorption by up to 0.03 eV (1.9%), a wider cell (where the site was the same) by 0.01 eV (0.7%), and more held layers by 0.05 eV (3.6%), where the percentages are of those energies' mean size. The film is taken to be this form of the crystal, though it may grow in another, or be amorphous.", "method": "Plane-wave PAW DFT in our DFT code. rev-vdW-DF2 made the structures and vibrations, from starts that learned potentials proposed, and r²SCAN+rVV10, optB88-vdW and RPBE are single points on those structures. optB88-vdW is close kin to rev-vdW-DF2, so their agreement shows little, and RPBE has no dispersion, so it binds large fragments too weakly. A star marks what is adsorbed. Each fragment is alone in its cell on a clean face, where a film that grows is crowded and rough. Energies are electronic, with no zero-point energy unless they say so. The slab is Al66Zr18, with its lowest 48 atoms held, in a cell of 1.47 nm² by 27.5 Å, with a dipole correction. Its k-mesh is 2×2 shifted for structures and 3×3 shifted for energies, which are extrapolated from a Gaussian smearing of 0.2 eV. Each energy had a search for lower electronic states. rev-vdW-DF2's also tested for a magnet, and the other methods have spin only where it found one. Wavenumbers are with the slab held still, so by the reduced mass the stretch of a bond to one of its atoms is too low, by up to about half where that atom is much the lighter. Reactants and products are each at their lowest found, and apart, from runs that aren't among those timed here. Atoms count as bonded within 1.22 times the sum of their covalent radii plus 0.1 Å, and hollows of different stacking aren't told apart.", "search": "The learned potential PET-MAD began 32 scans, and refined the lowest, which it also tried at 24 other places. Another learned potential climbed from 32 copies of the lowest tops. DFT tried 2 of the lowest paths, and a lower one may exist. Moves between sites and conformers are taken to be faster than the step. One calculator jumped between all these structures, which is the likely cause of any warning on its trajectory's energy.", "known_errors": ["Against 15 barriers of small molecules on Ru, Rh, Ir and NiAl, derived from measurements (three are those of functionals that match molecular beams, one of them RPBE), the mean absolute error was 0.41 eV (46% of the mean size) in rev-vdW-DF2, 0.50 (55%) in r²SCAN+rVV10, 0.35 (39%) in optB88-vdW and 0.16 (18%) in RPBE. On average rev-vdW-DF2 put the 7 from the gas 0.56 eV (77%) too low, the 5 splittings on the surface 0.29 eV (31%) too low and the 3 recombinations 0.28 eV (22%) too high. In rev-vdW-DF2, 29 differences between them of over 0.2 eV (0.87 on average) were 58% off, and 86% had the right sign. So rev-vdW-DF2 missed our pass mark (0.2 eV and 25%, with differences under 50% off and 85% right in sign). RPBE met it. Trends between faces are barely tested. No measured case had a halogen, a precursor or a large ligand, or was on Mo or a silicide.", "In all 26 whole reactions that were checked against tabulated enthalpies (of metal halides, carbonyls and RuO₄), all four methods put the way from the gaseous precursor to the film too far uphill, by a mean 1.6 to 1.9 eV a molecule (47% to 57% of the mean size). Their spread doesn't show this error, and how it's shared among the steps is unknown.", "A random 162 steps were searched again on PET-MAD alone, about three times as hard and from another seed. In rev-vdW-DF2 its top was over 0.1 eV lower (about 14% of a typical barrier) in 24, and that much higher in 11. Only 10 of the lower ones were converged saddles that lead to the products, and those were at most 0.5 eV lower.", "As a test of the program alone, VASP made r²SCAN+rVV10 single points on the same structures for 1099 steps of smaller fragments without spin. Its barriers differed from our DFT code's by a mean 0.004 eV (0.6% of their mean size), and by at most 0.03."], "outcome": "The top is a saddle that was converged on DFT's forces, with a negative curvature along its mode. DFT relaxations from its two sides gave the structures before and after it. Those could stop at 0.05 eV/Å, so either may be a shelf and no true minimum.", "top_above_the_reactants_eV": {"r²SCAN+rVV10": 1.34, "optB88-vdW": 1.21, "RPBE": 1.08}, "reaction_energy_eV": {"rev-vdW-DF2": 0.47, "r²SCAN+rVV10": 0.62, "optB88-vdW": 0.45, "RPBE": 0.21, "range": "0.41 eV, 94% of their mean size (0.17 eV without RPBE)", "signs": "agree"}, "rates": {"about": "By transition-state theory, at kT/h over the highest in free energy of the top and the two sides, with no tunnelling, diffusion or count of equivalent paths. Where two fragments meet, a constant is per site, and is to be multiplied by both coverages. The adsorbate's atoms vibrate harmonically on a rigid slab, with imaginary modes and those under 50 cm⁻¹ raised to that, which understates the entropy of what is loosely bound.", "°C": [200, 300, 400], "forward": {"rev-vdW-DF2_zero_point_change_to_the_top_eV": -0.04, "rev-vdW-DF2_prefactor_over_the_top_at_300_°C_per_s": "3.9e+13", "log10_rate_constant_per_s": {"rev-vdW-DF2": [0.9, 3.1, 4.7], "r²SCAN+rVV10": [-0.4, 2.1, 3.8], "optB88-vdW": [1.1, 3.3, 4.9], "RPBE": [2.4, 4.4, 5.8], "range": [2.8, 2.3, 2.0], "range_without_RPBE": [1.5, 1.2, 1.1]}}, "backward": {"rev-vdW-DF2_zero_point_change_to_the_top_eV": -0.03, "rev-vdW-DF2_prefactor_over_the_top_at_300_°C_per_s": "6.7e+12", "log10_rate_constant_per_s": {"rev-vdW-DF2": [5.0, 6.4, 7.4], "r²SCAN+rVV10": [5.4, 6.8, 7.7], "optB88-vdW": [5.0, 6.4, 7.4], "RPBE": [3.9, 5.5, 6.6], "range": [1.5, 1.3, 1.1], "range_without_RPBE": [0.4, 0.4, 0.3]}}}, "in_rev-vdW-DF2": {"apart": {"Zr(CH3C(CH2)CH3)Cl3*": "Zr to 4 Al and 1 Zr; C to 1 Al (×2); Cl to 1 Al (×3)", "ZrCl3*": "Zr to 4 Al and 1 Zr; Cl to 1 Al (×3)", "CH3C(CH2)CH3*": "C to 1 Al (×2)"}, "along_the_path": {"before": {"eV_against_the_top_on_the_structures_mesh": -0.67, "parting_Zr1–C2_Å": 2.55, "bonded": "Zr to 5 Al; C to 1 Al (×2); Cl to 1 Al (×3)"}, "top": {"eV_against_the_top_on_the_structures_mesh": 0.0, "parting_Zr1–C2_Å": 4.05, "bonded": "Zr to 5 Al; C to 1 Al (×2); Cl to 1 Al (×3)"}, "after": {"eV_against_the_top_on_the_structures_mesh": -0.18, "parting_Zr1–C2_Å": 4.35, "bonded": "Zr to 5 Al; C to 1 Al and 1 Zr; H to 1 Zr; C to 1 Al; Cl to 1 Al (×3)"}}, "at_the_top": {"bonds_to_the_slab_Å": {"Zr1–Al(s)": [2.81, 2.95, 3.0, 3.0, 3.1], "C2–Al(s)": [2.08], "C5–Al(s)": [2.06], "Cl14–Al(s)": [2.56], "Cl15–Al(s)": [2.5], "Cl16–Al(s)": [2.48]}, "own_bonds_Å": {"C2–C5": 1.53, "C5–C6": 1.53, "C5–C10": 1.52, "Zr1–Cl14": 2.49, "Zr1–Cl15": 2.5, "Zr1–Cl16": 2.52}, "bader_charge_e": -1.97, "bader_charges_e": {"Zr1": 1.48, "C2": -0.62, "C5": -0.51, "C6": 0.02, "C10": 0.01, "Cl14": -0.73, "Cl15": -0.75, "Cl16": -0.74}, "work_function_eV": {"clean": 4.21, "with_it": 4.45}, "largest_move_of_a_slab_atom_Å": 0.3, "wavenumbers_cm-1": "84i 53 58 62 68 83 91 100 112 119 124 157 177 193 259 261 264 275 299 301 369 416 510 542 779 917 925 965 977 996 1076 1152 1174 1335 1352 1372 1414 1423 1433 1438 2852 2865 2881 2900 2944 2952 2971 2990", "structure_Å": "Zr1 0.00 0.00 1.40; C2 4.00 -0.57 1.77; H3 4.78 -1.30 1.49; H4 3.46 -1.01 2.63; C5 4.62 0.80 2.06; C6 6.01 0.65 2.69; H7 5.94 0.12 3.66; H8 6.70 0.06 2.05; H9 6.48 1.63 2.87; C10 3.72 1.63 2.96; H11 3.58 1.11 3.93; H12 2.73 1.79 2.52; H13 4.15 2.62 3.18; Cl14 0.52 -2.13 2.58; Cl15 0.09 2.36 2.22; Cl16 -2.39 -0.02 2.19; Al(s) 0.15 0.04 -1.40; Al(s) 0.72 -2.53 0.06; Al(s) 2.68 -0.46 0.15; Al(s) -0.38 2.61 -0.22; Al(s) -2.46 0.54 -0.23; Al(s) 4.69 1.67 0.19"}}, "run_times": ["a search for a fragment's poses with the learned potential PET-MAD (100 atoms): 1,188 s on 16 vCPUs (Intel Xeon).", "a search for a step's saddles with the learned potential PET-MAD (100 atoms): 1,701 s on 16 vCPUs (Intel Xeon).", "rev-vdW-DF2 search for a saddle and its ends in our DFT code, with the learned potential PET-MAD choosing the steps (100 atoms): 485 s on 16 vCPUs (AMD EPYC).", "rev-vdW-DF2 relaxation of a slab in our DFT code (84 atoms): 34 s on 16 vCPUs (Intel Xeon).", "rev-vdW-DF2 single point on a slab in our DFT code, with a search for lower electronic states, 3 runs (84 to 100 atoms): 20 to 343 s each on 16 vCPUs (AMD EPYC).", "r²SCAN+rVV10 single point on a slab in our DFT code, with a search for lower electronic states, 2 runs (84 to 100 atoms): 112 to 126 s each on 16 vCPUs (AMD EPYC).", "optB88-vdW single point on a slab in our DFT code, with a search for lower electronic states, 2 runs (84 to 100 atoms): 71 to 113 s each on 16 vCPUs (AMD EPYC, Intel Xeon).", "RPBE single point on a slab in our DFT code, with a search for lower electronic states, 2 runs (84 to 100 atoms): 30 to 48 s each on 16 vCPUs (AMD EPYC).", "searches for saddles and their ends with a learned potential, and not DFT (100 atoms): 25 s on one shared H100.", "rev-vdW-DF2 force constants of an adsorbate by finite differences in our DFT code, 3 runs (100 atoms): 431 to 950 s each on 16 vCPUs (AMD EPYC, Intel Xeon)."]}